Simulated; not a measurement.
{"formula": "CaTe", "space_group": "Fm-3m", "property": "the elastic constants, and the bulk, shear and Young's moduli", "method": {"name": "small strains, starting from the crystal as relaxed in r²SCAN+D4", "program": "our DFT code", "run_in": "r²SCAN+D4", "as_run": ["Our DFT code strained the relaxed crystal, in r²SCAN+D4."], "in_general": "The cell is strained slightly along each independent direction, its atoms are relaxed, and the elastic constants are read from the stresses, in the ground state's own method and magnetic order. The moduli are Hill's means for a dense polycrystal at 0 K. They say how a perfect crystal gives at first, and nothing of when it yields or breaks. Our DFT code, VASP or ABINIT gives the forces and stresses, and our own scripts fit the constants to them. Outside our DFT code they also relax the atoms, and they correct VASP's stress for its cutoff."}, "notes": ["Our DFT code strained the relaxed crystal, in r²SCAN+D4."], "structure": {"cell": {"a": 6.354}, "sites": [["Ca", "4a", 0, 0, 0], ["Te", "4b", 0.5, 0.5, 0.5]], "relaxed_in": "r²SCAN+D4", "starting_structure": "a measured one from the Crystallography Open Database"}, "values": {"bulk_modulus_in_GPa": 41, "shear_modulus_in_GPa": 27, "Young's_modulus_in_GPa": 67}, "notes_on_the_results": {"notes": ["Elastic constants in GPa (atoms relaxed under strains of about 1%): C₁₁ = 94.5, C₁₂ = 14.4, C₄₄ = 20.9.", "A polycrystal, by Hill's mean: bulk modulus 41.1 GPa, shear modulus 27.2 GPa, Young's modulus 66.9 GPa, Poisson's ratio 0.23.", "A scan of these strained cells with the program dftd4 found no sharp step in D4."]}, "run_times": {"this_calculation": ["Our DFT code, r²SCAN+D4 relaxation in a fixed cell for the elastic constants, 3 runs (2 atoms, 7×7×7 k-mesh, 1 step): 3 s each on 4 vCPUs, summing to 9 s.", "dftd4, D4 dispersion coefficients under strain (2 atoms): 1 s on 4 vCPUs (Intel Xeon).", "Together these used 40 vCPU-seconds."]}}